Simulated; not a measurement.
{"formula": "Cu2Fe3Sn(PO4)6", "space_group": "P1", "property": "electric field gradients and quadrupole couplings", "method": {"name": "r²SCAN+U (U = 3 eV on Cu and 2.5 eV on Fe)", "program": "dft", "known_error": "In our tests on 74 crystals, none a known magnet or with a U, 83 quadrupole couplings lay typically 10% from the measured ones, but small ones can be far off, and in four salts with nearly degenerate d orbitals Fe's Mössbauer splittings were mostly 1.6 to 3 times too large."}, "notes": ["The gradients are for atoms at rest. Vzz is the tensor's principal value of largest size. A coupling is the size of eQVzz/h, for the isotope's tabulated quadrupole moment Q (Stone, IAEA, INDC(NDS)-0833, 2021). A site's number counts its element's sites in the structure's order.", "Spin–orbit coupling is left out, which can move the gradients at and beside Sn. In our tests it moved some heavy elements' by next to nothing, and Bi's in Bi₂Se₃ by over half.", "The gradients are those of the magnetic state, whose order, uneven filling of the orbitals or slight distortion can give a site a gradient or an asymmetry that the structure's symmetry forbids. Where it makes a site's atoms differ, the largest is given. An NQR line leaves out the hyperfine field of that order, which would split it.", "The remaining notes are on the crystal's structure and ground state.", "In our tests on ten oxides and oxychlorides of divalent Cu, the gap in r²SCAN with a U missed measured ones by 0.4 eV on average, and was from 1.0 too narrow to 0.4 too wide.", "r²SCAN+U can choose the wrong magnetic order, or give one to a crystal that really has none.", "Where Cu is beyond divalent, the gap and the moments can be false: r²SCAN with a U gave both to LaCuO₃, whose films are paramagnetic metals (Wang et al., arXiv:2504.07369, 2025).", "With a U, an order of the d orbitals can distort a crystal far more than it really does."], "caution": "Some of these results are doubtful; see the notes after them.", "values": {"sites": {"Cu1": {"Vzz_1e21_V_per_m2": 22.6, "asymmetry": 0.53, "Vzz_axis": "towards a neighbouring O", "isotope": "63Cu", "quadrupole_coupling_size_MHz": 120, "highest_NQR_line_MHz": 63.0}, "Cu2": {"Vzz_1e21_V_per_m2": 23.8, "asymmetry": 0.42, "Vzz_axis": "towards a neighbouring O", "isotope": "63Cu", "quadrupole_coupling_size_MHz": 127, "highest_NQR_line_MHz": 65.1}, "Fe1": {"Vzz_1e21_V_per_m2": -3.74, "asymmetry": 0.86}, "Fe2": {"Vzz_1e21_V_per_m2": -2.55, "asymmetry": 0.42}, "Fe3": {"Vzz_1e21_V_per_m2": -3.32, "asymmetry": 0.49}, "Sn": {"Vzz_1e21_V_per_m2": 2.75, "asymmetry": 0.93}, "P1": {"Vzz_1e21_V_per_m2": -1.75, "asymmetry": 0.36}, "P2": {"Vzz_1e21_V_per_m2": 1.98, "asymmetry": 0.82}, "P3": {"Vzz_1e21_V_per_m2": 1.23, "asymmetry": 0.66}, "P4": {"Vzz_1e21_V_per_m2": 1.2, "asymmetry": 0.74}, "P5": {"Vzz_1e21_V_per_m2": 2.84, "asymmetry": 0.26}, "P6": {"Vzz_1e21_V_per_m2": 2.2, "asymmetry": 0.48}, "O1": {"Vzz_1e21_V_per_m2": 9.35, "asymmetry": 0.6, "isotope": "17O", "quadrupole_coupling_size_MHz": 5.79, "highest_NQR_line_MHz": 1.64}, "O2": {"Vzz_1e21_V_per_m2": 10.0, "asymmetry": 0.91, "isotope": "17O", "quadrupole_coupling_size_MHz": 6.21, "highest_NQR_line_MHz": 1.67}, "O3": {"Vzz_1e21_V_per_m2": 9.64, "asymmetry": 0.76, "isotope": "17O", "quadrupole_coupling_size_MHz": 5.97, "highest_NQR_line_MHz": 1.64}, "O4": {"Vzz_1e21_V_per_m2": 10.3, "asymmetry": 0.08, "isotope": "17O", "quadrupole_coupling_size_MHz": 6.36, "highest_NQR_line_MHz": 1.9}, "O5": {"Vzz_1e21_V_per_m2": 10.1, "asymmetry": 0.97, "isotope": "17O", "quadrupole_coupling_size_MHz": 6.27, "highest_NQR_line_MHz": 1.67}, "O6": {"Vzz_1e21_V_per_m2": 10.5, "asymmetry": 0.1, "isotope": "17O", "quadrupole_coupling_size_MHz": 6.49, "highest_NQR_line_MHz": 1.94}, "O7": {"Vzz_1e21_V_per_m2": 9.91, "asymmetry": 0.93, "isotope": "17O", "quadrupole_coupling_size_MHz": 6.13, "highest_NQR_line_MHz": 1.64}, "O8": {"Vzz_1e21_V_per_m2": 9.62, "asymmetry": 0.73, "isotope": "17O", "quadrupole_coupling_size_MHz": 5.96, "highest_NQR_line_MHz": 1.65}, "O9": {"Vzz_1e21_V_per_m2": 9.54, "asymmetry": 0.28, "isotope": "17O", "quadrupole_coupling_size_MHz": 5.9, "highest_NQR_line_MHz": 1.75}, "O10": {"Vzz_1e21_V_per_m2": 12.8, "asymmetry": 0.19, "isotope": "17O", "quadrupole_coupling_size_MHz": 7.9, "highest_NQR_line_MHz": 2.35}, "O11": {"Vzz_1e21_V_per_m2": -11.6, "asymmetry": 0.09, "isotope": "17O", "quadrupole_coupling_size_MHz": 7.19, "highest_NQR_line_MHz": 2.15}, "O12": {"Vzz_1e21_V_per_m2": 10.3, "asymmetry": 0.09, "isotope": "17O", "quadrupole_coupling_size_MHz": 6.35, "highest_NQR_line_MHz": 1.9}, "O13": {"Vzz_1e21_V_per_m2": 10.4, "asymmetry": 0.07, "isotope": "17O", "quadrupole_coupling_size_MHz": 6.47, "highest_NQR_line_MHz": 1.94}, "O14": {"Vzz_1e21_V_per_m2": -12.9, "asymmetry": 0.36, "isotope": "17O", "quadrupole_coupling_size_MHz": 8.01, "highest_NQR_line_MHz": 2.35}, "O15": {"Vzz_1e21_V_per_m2": 10.2, "asymmetry": 0.14, "isotope": "17O", "quadrupole_coupling_size_MHz": 6.34, "highest_NQR_line_MHz": 1.89}, "O16": {"Vzz_1e21_V_per_m2": 11.6, "asymmetry": 0.39, "isotope": "17O", "quadrupole_coupling_size_MHz": 7.18, "highest_NQR_line_MHz": 2.09}, "O17": {"Vzz_1e21_V_per_m2": 10.2, "asymmetry": 0.85, "isotope": "17O", "quadrupole_coupling_size_MHz": 6.31, "highest_NQR_line_MHz": 1.71}, "O18": {"Vzz_1e21_V_per_m2": 9.9, "asymmetry": 0.94, "isotope": "17O", "quadrupole_coupling_size_MHz": 6.13, "highest_NQR_line_MHz": 1.64}, "O19": {"Vzz_1e21_V_per_m2": 13.1, "asymmetry": 0.07, "isotope": "17O", "quadrupole_coupling_size_MHz": 8.13, "highest_NQR_line_MHz": 2.44}, "O20": {"Vzz_1e21_V_per_m2": 10.0, "asymmetry": 0.12, "isotope": "17O", "quadrupole_coupling_size_MHz": 6.19, "highest_NQR_line_MHz": 1.85}, "O21": {"Vzz_1e21_V_per_m2": -11.2, "asymmetry": 0.73, "isotope": "17O", "quadrupole_coupling_size_MHz": 6.95, "highest_NQR_line_MHz": 1.92}, "O22": {"Vzz_1e21_V_per_m2": 9.49, "asymmetry": 0.82, "isotope": "17O", "quadrupole_coupling_size_MHz": 5.87, "highest_NQR_line_MHz": 1.6}, "O23": {"Vzz_1e21_V_per_m2": 9.19, "asymmetry": 0.72, "isotope": "17O", "quadrupole_coupling_size_MHz": 5.69, "highest_NQR_line_MHz": 1.58}, "O24": {"Vzz_1e21_V_per_m2": 9.25, "asymmetry": 0.6, "isotope": "17O", "quadrupole_coupling_size_MHz": 5.73, "highest_NQR_line_MHz": 1.62}}}, "structure": {"cell": {"a": 8.238, "b": 8.523, "c": 8.542, "alpha": 92.78, "beta": 118.43, "gamma": 118.05}, "sites": [["Cu", "1a", 0, 0, 0], ["Cu", "1a", 0.0218, 0.5159, 0.5075], ["Fe", "1a", 0.2805, 0.1403, 0.8517], ["Fe", "1a", 0.2982, 0.6577, 0.3624], ["Fe", "1a", 0.7188, 0.8591, 0.1483], ["Sn", "1a", 0.7092, 0.345, 0.6313], ["P", "1a", 0.1985, 0.2581, 0.4635], ["P", "1a", 0.2101, 0.4538, 0.9524], ["P", "1a", 0.4642, 0.0221, 0.2372], ["P", "1a", 0.5321, 0.972, 0.761], ["P", "1a", 0.8015, 0.7471, 0.535], ["P", "1a", 0.8042, 0.5541, 0.0541], ["O", "1a", 0.0091, 0.1055, 0.2664], ["O", "1a", 0.0435, 0.4525, 0.7583], ["O", "1a", 0.1526, 0.2522, 0.9338], ["O", "1a", 0.1878, 0.1988, 0.6241], ["O", "1a", 0.1895, 0.4365, 0.4681], ["O", "1a", 0.2086, 0.5308, 0.1132], ["O", "1a", 0.2964, 0.0587, 0.0867], ["O", "1a", 0.3275, 0.7842, 0.5982], ["O", "1a", 0.3487, 0.8902, 0.3156], ["O", "1a", 0.4134, 0.3067, 0.4831], ["O", "1a", 0.4393, 0.5857, 0.9801], ["O", "1a", 0.4587, 0.0612, 0.8485], ["O", "1a", 0.5412, 0.9394, 0.1489], ["O", "1a", 0.5753, 0.4175, 0.0277], ["O", "1a", 0.5794, 0.686, 0.5013], ["O", "1a", 0.662, 0.1108, 0.6932], ["O", "1a", 0.6726, 0.2165, 0.3964], ["O", "1a", 0.7001, 0.9353, 0.9112], ["O", "1a", 0.7965, 0.4845, 0.8823], ["O", "1a", 0.8265, 0.808, 0.3807], ["O", "1a", 0.8275, 0.5736, 0.5385], ["O", "1a", 0.8607, 0.7555, 0.0762], ["O", "1a", 0.9656, 0.5445, 0.2369], ["O", "1a", 0.9849, 0.8995, 0.7333]], "relaxed_in": "r²SCAN+U (U = 3 eV on Cu and 2.5 eV on Fe)", "starting_structure": "a calculated one from the Alexandria database"}, "ground_state": {"method": "r²SCAN+U", "program": "dft", "energy_above_hull_meV_per_atom": 58, "magnetic_order": "ferrimagnetic"}, "notes_on_the_results": {"notes": ["By Löwdin's projections, Cu1's d orbitals hold 9.19 electrons, and dxy + dx²−y² − (dxz + dyz)/2 − dz² is +0.72, with z along the axis of Vzz; Cu2's d orbitals hold 9.20 electrons, and dxy + dx²−y² − (dxz + dyz)/2 − dz² is +0.73, with z along the axis of Vzz. These counts move charge from anions to cations, so they compare only between sites with like neighbours, and to about 0.03 electron. A positive imbalance makes Vzz more positive, but uneven p orbitals, which aren't counted, often outweigh it.", "Where the asymmetry is near 1, Vzz's sign and axis say little.", "The remaining notes are on the crystal's structure and ground state.", "The crystal's relaxation moved far from the starting structure.", "The crystal's relaxation began in space group R3 with 36 atoms in the primitive cell, and didn't keep that symmetry.", "The electrons with a U may settle in several states, and this is the lowest that a search found in this cell."]}, "run_times": {"this_property": ["r²SCAN+U single point with electric field gradients (36 atoms, 6×6×6 k-mesh, spin-polarised): 5.9 min on 16 vCPUs (AMD EPYC).", "r²SCAN+U single point (36 atoms, 6×6×6 k-mesh, spin-polarised): 7.6 min on 16 vCPUs (AMD EPYC).", "Together these used 3.6 vCPU-hours."]}}